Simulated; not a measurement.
{"formula": "BaZn9Al2", "space_group": "I4_1/amd", "property": "Bader charges", "method": {"name": "r²SCAN, with Bader's analysis of the density", "program": "our DFT code", "known_error": "In our tests on over 100 crystals, our DFT code's and VASP's mean charges of an element differed by 0.01 e in the median, and by about 0.3 e at most, in perchlorates, where our DFT code's match a calculation with all the electrons."}, "notes": ["Sites are numbered by element in the order of the structure's list, and are given only where an element's atoms differ by 0.05 e or more.", "A Bader charge is not an oxidation state: in a salt it's usually smaller, and in an alloy it also counts how the atoms share the space.", "Our own script averages the atoms' charges, and gives any maximum of the density on a bond between two like atoms of a non-metal or metalloid to those atoms.", "Electrons between the atoms, as in an electride, count as an atom's unless the density has a maximum there."], "values": {"mean_charges_e": {"Ba": 1.16, "Zn": -0.29, "Al": 0.74}, "charges_of_unlike_sites_e": {"Zn1": -0.17, "Zn2": -0.31}, "mean_basin_volumes_Å3": {"Ba": 24.4, "Zn": 17.1, "Al": 12.9}}, "structure": {"origin_choice": 2, "cell": {"a": 10.697, "c": 7.128}, "sites": [["Ba", "4a", 0, 0.75, 0.125], ["Zn", "4b", 0, 0.25, 0.375], ["Zn", "32i", 0.1239, 0.0431, 0.1804], ["Al", "8d", 0, 0, 0.5]], "relaxed_in": "r²SCAN", "starting_structure": "a calculated one from the Alexandria database"}, "ground_state": {"method": "r²SCAN", "program": "our DFT code", "energy_above_hull_meV_per_atom": 44, "magnetic_order": "none"}, "run_times": {"this_property": ["Our DFT code, r²SCAN single point with Bader charges (24 atoms, 256 k-points): 52 s on 16 vCPUs (Intel Xeon)."]}}